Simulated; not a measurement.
{"formula": "NdIr2", "space_group": "Fd-3m", "property": "electric field gradients and quadrupole couplings", "method": {"name": "r²SCAN", "program": "our DFT code", "known_error": "These runs use's own PAW data, which differ from the ground state's."}, "notes": ["The gradients are for atoms at rest. Vzz is the tensor's principal value of largest size. A coupling is the size of eQVzz/h, for the isotope's tabulated quadrupole moment Q (Stone, IAEA, INDC(NDS)-0833, 2021).", "Spin–orbit coupling is left out, which can move the gradients at and beside Ir. In our tests it moved some heavy elements' by next to nothing, and Bi's in Bi₂Se₃ by over half.", "In our tests on five metals of lanthanides with 4f in the core, each relaxed in both codes, our DFT code's and VASP's gradients at atoms other than the lanthanide and Pt differed by up to a quarter, and small ones and their asymmetries by more.", "Any hyperfine field from the 4f moments of Nd is left out.", "The remaining notes are on the crystal's structure and ground state.", "Nd is calculated as trivalent, with its 4f electrons held in the core, so their moment and levels are left out. Its PAW file is pslibrary's, regenerated with an added f projector that was set by agreement with VASP.", "The ground state's values with spin–orbit coupling are our DFT code's without it, plus the changes that VASP finds in r²SCAN, since our DFT code can't add it with our PAW files that hold 4f electrons in the core."], "structure": {"origin_choice": 2, "cell": {"a": 7.648}, "sites": [["Nd", "8a", 0.125, 0.125, 0.125], ["Ir", "16d", 0.5, 0.5, 0.5]], "relaxed_in": "r²SCAN", "starting_structure": "a measured one from the Crystallography Open Database"}, "values": {"sites": {"Nd": {"Vzz_1e21_V_per_m2": 0.0}, "Ir": {"Vzz_1e21_V_per_m2": -22.4, "asymmetry": 0.0, "Vzz_axis": "along ⟨111⟩", "isotope": "191Ir", "quadrupole_coupling_size_MHz": 443, "highest_NQR_line_MHz": 221}}}, "ground_state": {"method": "r²SCAN", "program": "our DFT code", "energy_above_hull_meV_per_atom": 0, "magnetic_order_without_4f_moments": "none"}, "notes_on_the_results": {"notes": ["Among the atoms of Ir, Vzz lies along 4 different directions.", "By Löwdin's projections in our DFT code, Ir's d orbitals hold 7.99 electrons, and dxy + dx²−y² − (dxz + dyz)/2 − dz² is +0.26, with z along the axis of Vzz. These counts move charge from anions to cations, so they compare only between sites with like neighbours, and to about 0.03 electron. A positive imbalance makes Vzz more positive, but uneven p orbitals, which aren't counted, often outweigh it.", "The gradient at Ir is less sure than the known error says.", "The remaining notes are on the crystal's structure and ground state.", "Spin–orbit coupling takes the ground state's density of states at the Fermi level from 0.40 to 0.54 per eV per atom."]}, "run_times": {"this_property": ["Our DFT code, r²SCAN single point with electric field gradients (6 atoms, 15×15×15 k-mesh): 33 s on 4 vCPUs (Intel Xeon).", "Our DFT code, r²SCAN single point with electric field gradients on a coarser k-mesh as a check (6 atoms, 12×12×12 k-mesh): 8 s on 4 vCPUs (Intel Xeon).", "Our DFT code, r²SCAN single point (6 atoms, 9×9×9 k-mesh): 7 s on 4 vCPUs (AMD EPYC).", "Together these used 3.2 vCPU-minutes."]}}